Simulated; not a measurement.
{"formula": "CaMgBi3", "space_group": "Pbcm", "property": "orbital make-up of the electronic states", "method": {"name": "r²SCAN+rVV10, with Löwdin's projections of the states", "program": "our DFT code", "known_error": "In our tests on 61 crystals, our DFT code and VASP agreed within 0.05 eV on a centre and 1 point on a share nine times in ten, but another choice of orbitals often changes a share by 10 to 60% of itself, and typically moves a centre by 0.1 eV, or by 0.3 for an early metal's d and 0.7 for a metal's p."}, "notes": ["Our DFT code projects the states on free atoms' orbitals, made orthogonal by Löwdin's method, and our own script averages over energy, so counts and shares are approximate.", "A shell's centre is the mean energy of the middle 80% of its filled states, over all its element's atoms, and its marks are the means around their 10% and 90% points. Its count includes its share of the bonds, so a formally empty shell has one too.", "Energies are from the Fermi level, and states are counted down to −17 eV. A shell may have gaps between its marks, so its centre is a mean and needn't be a level. Weight in a distant band can pull a mark far out, and the centre too.", "Densities of states are of both spins, and are converged to about 5%, except beside narrow peaks and in dips. Those at the Fermi level are averaged over about 0.1 eV, so beside a steep edge they take in its tail.", "The rest of the states lies in shells that aren't named, such as most elements' outer s, or in no orbital, as between the atoms. Most metals' empty p shells aren't projected on, so their neighbours' counts and shares take in part of that weight.", "The empty d shell of Ca is projected on for the shares, and not for the counts.", "The d shell of Ca is wide enough to take in part of the neighbours' states, so its weight at the Fermi level can be too high.", "These states are calculated without spin–orbit coupling, which would split Bi 6p."], "structure": {"cell": {"a": 13.928, "b": 6.427, "c": 6.521}, "sites": [["Ca", "4d", 0.1853, 0.0153, 0.25], ["Mg", "4c", 0.613, 0.25, 0], ["Bi", "4c", 0.992, 0.25, 0], ["Bi", "4d", 0.2504, 0.4985, 0.25], ["Bi", "4d", 0.424, 0.1876, 0.25]], "relaxed_in": "r²SCAN+rVV10", "starting_structure": "a calculated one from the Alexandria database"}, "values": {"filled_shells": {"Bi 6s": {"electrons_per_atom": 1.9, "centre_eV": -10.85, "lower_mark_eV": -12.3, "upper_mark_eV": -7.2}, "Bi 6p": {"electrons_per_atom": 3.8, "centre_eV": -2.44, "lower_mark_eV": -5.1, "upper_mark_eV": -0.6}}, "states_at_the_fermi_level_per_eV_per_atom": 0.48, "mean_states_per_eV_per_atom_in_ranges_from_the_fermi_level": {"−1.5 to 0 eV": 0.55, "−0.3 to 0 eV": 0.42, "0 to 0.3 eV": 0.38, "0 to 1.5 eV": 0.39}, "shares_at_the_fermi_level_percent": {"Bi 6p": 71, "Ca 3d": 16, "Bi 6s": 4, "the rest": 9}, "states_at_the_fermi_level_per_eV_per_atom_of_its_element": {"Ca 3d": 0.39, "Bi 6s": 0.029, "Bi 6p": 0.57}}, "ground_state": {"method": "r²SCAN+rVV10", "program": "our DFT code", "energy_above_hull_meV_per_atom": 109, "magnetic_order": "none"}, "notes_on_the_results": {"notes": ["Within 1.5 eV of the Fermi level the density of states, per eV and atom and averaged over about 0.1 eV, is highest (0.78) at −1.30 eV. Within 1.5 eV of the Fermi level it is lowest (0.24) at +0.40 eV."]}, "run_times": {"this_property": ["Our DFT code, r²SCAN+rVV10 single point with density of states, 2 runs (20 atoms, 108 k-points, 500-point k-mesh for the density of states): 99 s to 1.9 min each on 16 vCPUs (Intel Xeon).", "Of these, the runs added for the analysis of the shells (methods run: r²SCAN+rVV10) used 26 vCPU-minutes.", "Of these, the runs added for the analysis of the Fermi level (methods run: r²SCAN+rVV10) used 30 vCPU-minutes.", "A calculation may also rest on runs that weren't added for it."]}}